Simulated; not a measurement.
{"formula": "In6GaBi2", "space_group": "Amm2", "property": "orbital make-up of the electronic states", "method": {"name": "r²SCAN+rVV10, with Löwdin's projections of the states", "program": "our DFT code", "known_error": "In our tests on 61 crystals, our DFT code and VASP agreed within 0.05 eV on a centre and 1 point on a share nine times in ten, but another choice of orbitals often changes a share by 10 to 60% of itself, and typically moves a centre by 0.1 eV, or by 0.3 for an early metal's d and 0.7 for a metal's p."}, "notes": ["Our DFT code projects the states on free atoms' orbitals, made orthogonal by Löwdin's method, and our own script averages over energy, so counts and shares are approximate.", "A shell's centre is the mean energy of the middle 80% of its filled states, over all its element's atoms, and its marks are the means around their 10% and 90% points. Its count includes its share of the bonds, so a formally empty shell has one too.", "Energies are from the Fermi level, and states are counted down to −17 eV. A shell may have gaps between its marks, so its centre is a mean and needn't be a level. Weight in a distant band can pull a mark far out, and the centre too.", "Densities of states are of both spins, and are converged to about 5%, except beside narrow peaks and in dips. Those at the Fermi level are averaged over about 0.1 eV, so beside a steep edge they take in its tail.", "The rest of the states lies in shells that aren't named, such as most elements' outer s, or in no orbital, as between the atoms.", "These states are calculated without spin–orbit coupling, which would split Bi 6p and In 5p."], "values": {"filled_shells": {"In 5s": {"electrons_per_atom": 1.3, "centre_eV": -4.59, "lower_mark_eV": -8.1, "upper_mark_eV": -1.0}, "In 5p": {"electrons_per_atom": 1.6, "centre_eV": null, "lower_mark_eV": null, "upper_mark_eV": -0.6}, "Ga 4s": {"electrons_per_atom": 1.2, "centre_eV": -5.84, "lower_mark_eV": -9.1, "upper_mark_eV": -1.3}, "Ga 4p": {"electrons_per_atom": 2.1, "centre_eV": -3.71, "lower_mark_eV": -7.4, "upper_mark_eV": -0.7}, "Bi 6s": {"electrons_per_atom": 1.7, "centre_eV": -10.76, "lower_mark_eV": -11.9, "upper_mark_eV": -4.6}, "Bi 6p": {"electrons_per_atom": 3.1, "centre_eV": -2.84, "lower_mark_eV": -6.2, "upper_mark_eV": -0.6}}, "states_at_the_fermi_level_per_eV_per_atom": 0.45, "mean_states_per_eV_per_atom_in_ranges_from_the_fermi_level": {"−1.5 to 0 eV": 0.46, "−0.3 to 0 eV": 0.46, "0 to 0.3 eV": 0.44, "0 to 1.5 eV": 0.45}, "shares_at_the_fermi_level_percent": {"In 5p": 41, "Bi 6p": 23, "In 5s": 21, "Ga 4p": 7, "Ga 4s": 3, "Bi 6s": 2, "the rest": 2}, "states_at_the_fermi_level_per_eV_per_atom_of_its_element": {"In 5s": 0.14, "In 5p": 0.28, "Ga 4s": 0.11, "Ga 4p": 0.3, "Bi 6s": 0.041, "Bi 6p": 0.46}}, "structure": {"cell": {"a": 4.331, "b": 15.819, "c": 7.216}, "sites": [["In", "2a", 0, 0, 0], ["In", "2b", 0.5, 0, 0.3139], ["In", "4d", 0, 0.1896, 0.4513], ["In", "4e", 0.5, 0.1119, 0.7262], ["Ga", "2a", 0, 0, 0.5869], ["Bi", "4e", 0.5, 0.1785, 0.1242]], "relaxed_in": "r²SCAN+rVV10", "starting_structure": "a calculated one from the Alexandria database"}, "ground_state": {"method": "r²SCAN+rVV10", "program": "our DFT code", "energy_above_hull_meV_per_atom": 67, "magnetic_order": "none"}, "notes_on_the_results": {"notes": ["Part of In 5p lies far down, among the s bands, which pull its lower mark down to −9.9 eV, and can pull its centre too, which comes out at −3.66 eV, so neither is given as a value.", "Within 1.5 eV of the Fermi level the density of states, per eV and atom and averaged over about 0.1 eV, is highest (0.51) at the upper end of that range. Within 1.5 eV of the Fermi level it is lowest (0.41) at +0.80 eV."]}, "run_times": {"this_property": ["Our DFT code, r²SCAN+rVV10 single point with density of states (9 atoms, 288 k-points, 1,500-point k-mesh for the density of states): 67 s on 16 vCPUs (Intel Xeon)."]}}